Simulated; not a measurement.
{"formula": "ZrO2", "space_group": "P2_1/c", "property": "vacancy", "of": {"defect": "Zr vacancy", "charge": 0}, "method": {"name": "r²SCAN supercell, relaxed in a fixed cell", "program": "dft", "known_error": "In 25 pure metals the vacancy's energy was 0.3 eV from the measured one on average and up to 1.1 eV off, and five vacancies other than O's in compounds with a gap were 0.2 to 1.1 eV too low; no alloy or metallic compound was checked, and of magnetic compounds only two oxides, whose O vacancies were 0.3 and 0.9 eV too high."}, "notes": ["Those differ slightly, which adds to the error of any difference between the runs, and can by itself fail a check.", "It is in a supercell of 96 atoms that repeats every 10.7 Å.", "In the compound the chemical potential of Zr is at most its element's, and wherever it is lower, the vacancy costs less by as much.", "Only the neutral defect was calculated, though in a crystal with a gap a charged one may cost less.", "The remaining notes are on the crystal's structure and ground state.", "The gap in r²SCAN is typically 20 to 30% too narrow, by our tests."], "caution": "Some of these results are doubtful; see the notes after them.", "structure": {"cell": {"a": 5.154, "b": 5.225, "c": 5.332, "beta": 99.41}, "sites": [["Zr", "4e", 0.2239, 0.0422, 0.2903], ["O", "4e", 0.0503, 0.7427, 0.5222], ["O", "4e", 0.4313, 0.1674, 0.6551]], "relaxed_in": "r²SCAN", "starting_structure": "a measured one from the Crystallography Open Database"}, "values": {"formation_energy_with_its_atom_put_in_its_element_eV": 15.08, "element_as": "ω-Zr (space group P6/mmm, lower in r²SCAN than its usual form)", "change_of_net_moment_muB": 0.0}, "ground_state": {"method": "r²SCAN", "program": "dft", "energy_above_hull_meV_per_atom": 0, "magnetic_order": "none"}, "notes_on_the_results": {"notes": ["With no atom moved, it would take 20.32 eV in a run without spin, and perhaps far less with spin.", "Relaxing moves the nearest atoms: 7 O by between 1.07 Å inwards and 0.24 Å outwards. That counts only the distance from the site, and the whole move is up to 1.67 Å. The distances that shorten by 0.4 Å or more, to under 3.6 Å, are 1 O–O from 2.85 to 1.42 Å, 1 O–O from 2.58 to 1.45 Å, 1 O–Zr from 3.96 to 3.20 Å, 1 O–Zr from 4.57 to 3.31 Å, 1 O–Zr from 4.57 to 3.46 Å, 1 O–O from 2.80 to 2.33 Å and 2 more, which may include new bonds.", "The crystal's gap in r²SCAN is 4.16 eV, and the vacancy leaves no level deep in it, and no free electrons or holes. Its empty levels lie down to about 0.2 eV under the conduction band, and its filled levels lie up to about 0.3 eV above the valence band.", "A learned potential (PET-OMat) gave DFT its first guess. It also pushed the atoms around this vacancy to look for other minima, and the lowest that it reached in that way led DFT to the form that counts. Such a search can miss a still lower one. Six further starting structures for DFT had a new bond or two between the vacancy's anions. Those gave no clearly lower form. Also relaxed: the same site from a starting structure with bonded anions, 0.65 eV higher (its largest move is O's 1.74 Å, its shortest new contact is O–O at 1.44 Å and its highest filled level lies about 0.4 eV above the valence band); the same site from a starting structure with bonded anions, 1.74 eV higher (its largest move is O's 1.34 Å, its shortest new contact is O–O at 1.46 Å and its highest filled level lies about 1.0 eV above the valence band); the same site from a starting structure with bonded anions, 1.94 eV higher (its largest move is O's 1.24 Å and its shortest new contact is O–O at 1.35 Å); the same site from the undistorted crystal, 2.33 eV higher; the same site from a starting structure with bonded anions, 2.40 eV higher; the same site from a starting structure with bonded anions, 2.56 eV higher."]}, "run_times": {"this_property": ["The learned potential PET-OMat, relaxations of a supercell with a vacancy (95 atoms, 1 defect position): 72 s on 16 vCPUs (Intel Xeon).", "r²SCAN relaxation in a fixed cell, 12 runs (6 k-points): from 41 s (96 atoms, 6 steps) to 3.8 min (95 atoms, spin-polarised, 14 steps) on 16 vCPUs (AMD EPYC), summing to 21 min.", "r²SCAN single point, 19 runs (95 atoms): from 27 s (6 k-points) to 91 s (20 k-points) on 16 vCPUs (AMD EPYC), summing to 18 min.", "r²SCAN single point, 2 runs (12 atoms): 9 s (48 k-points) and 15 s (160 k-points) on 4 vCPUs (AMD EPYC).", "r²SCAN single point (95 atoms, 6 k-points, spin-polarised): 3.4 min on 16 vCPUs (AMD EPYC).", "Together these used 12 vCPU-hours.", "Its runs, timed or not, include those on the perfect crystal, but not any shared ones behind its element's energy."]}}